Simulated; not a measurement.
{"formula": "Rh5Ir3", "space_group": "Pmm2", "property": "orbital make-up of the electronic states", "method": {"name": "r²SCAN, with Löwdin's projections of the states", "program": "our DFT code", "known_error": "In our tests on 61 crystals, our DFT code and VASP agreed within 0.05 eV on a centre and 1 point on a share nine times in ten, but another choice of orbitals often changes a share by 10 to 60% of itself, and typically moves a centre by 0.1 eV, or by 0.3 for an early metal's d and 0.7 for a metal's p."}, "notes": ["Our DFT code projects the states on free atoms' orbitals, made orthogonal by Löwdin's method, and our own script averages over energy, so counts and shares are approximate.", "A shell's centre is the mean energy of the middle 80% of its filled states, over all its element's atoms, and its marks are the means around their 10% and 90% points. Its count includes its share of the bonds, so a formally empty shell has one too.", "Energies are from the Fermi level, and states are counted down to −12 eV. A shell may have gaps between its marks, so its centre is a mean and needn't be a level. Weight in a distant band can pull a mark far out, and the centre too.", "Densities of states are of both spins, and are converged to about 5%, except beside narrow peaks and in dips. Those at the Fermi level are averaged over about 0.1 eV, so beside a steep edge they take in its tail.", "The rest of the states lies in shells that aren't named, such as most elements' outer s, or in no orbital, as between the atoms. Most metals' empty p shells aren't projected on, so their neighbours' counts and shares take in part of that weight.", "These states are calculated without spin–orbit coupling, which would split Ir 5d."], "caution": "The crystal's structure or ground state is in some doubt; see the notes after the results.", "values": {"filled_shells": {"Rh 4d": {"electrons_per_atom": 8.1, "centre_eV": -3.17, "lower_mark_eV": -5.8, "upper_mark_eV": -0.7}, "Ir 5d": {"electrons_per_atom": 7.8, "centre_eV": -3.89, "lower_mark_eV": -6.6, "upper_mark_eV": -0.9}}, "states_at_the_fermi_level_per_eV_per_atom": 1.09, "mean_states_per_eV_per_atom_in_ranges_from_the_fermi_level": {"−1.5 to 0 eV": 1.13, "−0.3 to 0 eV": 1.07, "0 to 0.3 eV": 1.12, "0 to 1.5 eV": 1.07}, "shares_at_the_fermi_level_percent": {"Rh 4d": 66, "Ir 5d": 29, "the rest": 5}, "states_at_the_fermi_level_per_eV_per_atom_of_its_element": {"Rh 4d": 1.15, "Ir 5d": 0.85}}, "structure": {"cell": {"a": 2.7, "b": 5.398, "c": 7.628}, "sites": [["Rh", "1a", 0, 0, -0.0006], ["Rh", "1a", 0, 0, 0.4973], ["Rh", "1b", 0, 0.5, 0], ["Rh", "2h", 0.5, 0.2508, 0.7478], ["Ir", "1b", 0, 0.5, 0.4976], ["Ir", "2h", 0.5, 0.2501, 0.249]], "relaxed_in": "r²SCAN", "starting_structure": "a calculated one from the Alexandria database"}, "ground_state": {"method": "r²SCAN", "program": "our DFT code", "energy_above_hull_meV_per_atom": 9, "magnetic_order": "none"}, "notes_on_the_results": {"notes": ["Within 1.5 eV of the Fermi level the density of states, per eV and atom and averaged over about 0.1 eV, is highest (1.77) at +0.60 eV. Within 1.5 eV of the Fermi level it is lowest (0.29) at the upper end of that range.", "The remaining notes are on the crystal's structure and ground state.", "Another structure of this formula, one from our own calculations in space group C2/m, lies 7 meV per atom below the crystal."]}, "run_times": {"this_property": ["Our DFT code, r²SCAN single point with density of states (8 atoms, 455 k-points, 2,592-point k-mesh for the density of states): 88 s on 16 vCPUs (Intel Xeon)."]}}